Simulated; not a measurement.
{"subject": "A step of wet etching: the B–O bond of BF₂–OSi(OH)₃, attacked in water by OH⁻ with N(CH₃)₄⁺, with 3 further water molecules", "context": "The cluster is a free molecule that stands for one site of borosilicate glass, with no lattice to hold it. The etchant is met in concentrated TMAH. Clusters and etchants are crossed systematically, so this needn't be a workable etch, and one step's rate isn't a film's etch rate.", "cluster_smiles": "O[Si](O)(O)[O:2][B:1](F)F", "etchant_smiles": "[OH-:3].C[N+](C)(C)C", "numbered_atoms": "1 is the centre, 2 leaves it, and 3 or an atom like it attacks. Protons on N, O, S and halogens are free to move, so the names are of the starting forms.", "total_charge": 0, "method": {"search": "A learned potential (OrbMol-v2), with a correction for the solvent that we fitted to DFT, searched at random for the complexes, intermediates and saddles, with protons passing directly or by way of the other molecules. It kept only paths on which the named etchant breaks the named bond, though a water may bind the centre too, and which leave the cluster's other bonds whole. So an attack by another of the molecules, on another bond or on a capping group may be faster. Most of that search ran on a quicker network that we taught to copy the potential, which then refined the lowest. All structures are closed shells, so no path by way of radicals, or of the solid's own electrons and holes, was searched.", "structures_and_vibrations": "B3LYP-D4 in PySCF, in a C-PCM continuum of water with SMD's radii (but at least 2 Å for metals), then converged the lowest candidates, followed each saddle downhill to both its ends by relaxations in short steps, and gave the vibrations, by differences of its forces. Its basis is def2-SVP on H to F, and def2-TZVP on heavier atoms without the main groups' f functions, with diffuse functions on N, chalcogens and halogens. Every structure, vibration and energy here is from DFT or beyond. ", "energies": "Final energies are single points by PySCF, in the def2-TZVPD basis with density fitting, in SMD's continuum of water at 25 °C, with SMD18's radii for Br and I and at least 2 Å for each metal. Elements past Kr have def2's scalar-relativistic core potentials, and there is no other relativity, no spin–orbit coupling and no counterpoise correction. The second continuum is C-PCM, with 1.2 times the van der Waals radii (1.32 Å for H, and at least 2.4 Å for metals) and no surface tensions. The values in a vacuum are on the same structures. There most ions with two or more negative charges don't bind their last electrons, which only the basis holds in. CCSD(T) is a composite estimate of its basis limit in a vacuum, with ωB97M-V's solvation energy added: Hartree–Fock in quadruple zeta, MP2's correlation extrapolated from triple and quadruple zeta (both by PySCF), and Psi4's DLPNO-CCSD(T) less its local MP2 in triple zeta, with its normal cut-offs, but for a tight one on pairs and looser ones on triples. The bases are jun-cc-pV(n+d)Z for H, B to F and Al to Cl, cc-pwCVnZ for the d block, and aug-cc-pwCVnZ less its highest diffuse shell for the heavier p block, with core potentials from Cu on. The d block's outer cores and the heavier p block's d shells are correlated, and other cores are frozen. On 14 small reactions of ours, the local approximation was 0.014 eV (0.6% of their mean size) from canonical CCSD(T) on average, and at most 0.04 eV (3%), and bound every complex a little too weakly.", "charges_and_bond_orders": "Charges, Wiberg's bond orders (both in intrinsic atomic orbitals) and frontier levels are ωB97M-V's in SMD. Atoms are numbered by their lines in that point's own structure, and angles are in degrees.", "free_energies": "A free energy adds to each method's energy the zero-point and thermal terms of a rigid rotor and harmonic oscillator, with Grimme's free-rotor entropy for soft modes, at 1 mol/L. Each state is the lowest arrangement that was found for it, with no symmetry number or entropy of conformers, so values are for one bond. Changes of conformer and of hydrogen bonds, the moves of protons away from an intermediate's centre or within the reactants' and products' complexes, and a metal's uptake of water are all taken to be fast.", "barriers_and_rates": "The barrier is the largest rise in free energy along the path, from the separate reactants, their complex, or any intermediate that is reached before that rise's top. B3LYP-D4, with estimated thermal terms, judges which minima off the path are so reached. But where such a minimum seemed deep enough to raise the barrier, and its way in lay within about 30 kJ/mol of that top, ωB97M-V at 25 °C settles it for all methods. Every method's barrier is along the path that is lowest by ωB97M-V, which needn't be its own lowest. Rates are Eyring's, with no tunnelling or recrossing. The continuum is that of pure water at 25 °C at every temperature, which is a rough stand-in for a hot or concentrated bath, and its own entropy is counted in the energy. Bringing molecules together costs a gas's entropy here, so a barrier from the separate reactants probably grows too fast with temperature, by roughly 15 kJ/mol in 100 K, and these rates give no reliable activation energy."}, "known_errors": "These calculations missed their check against measurements, in every method. On 31 measured rates of molecules in water, ωB97M-V's barriers are 13 kJ/mol (17%) off on average, which is over a hundredfold in rate. It orders 49 of 53 clearly different pairs of molecules' rates rightly, but its differences are about as far off as the measured ones are large. Against 19 etch rates of Si, Ge and their compounds, each taken as one site's barrier, it's 27 kJ/mol (30%) off, and orders only 16 of 21 clear pairs rightly, so it doesn't predict selectivities. Its 22 activation energies are 30 kJ/mol (51%) too low on average. No molecule tested an oxidation, fluoride's attack on Si, or any bond of Si or Ge but Si–O, and nothing tested HfO₂, ZrO₂, a low-k film or any III–V compound but AlN. For four reactions of fluoroborates, ωB97M-V's barriers are 16 kJ/mol (17%) off on average. Water's own path also runs in such a bath, so a barrier above water's doesn't mean that this etchant slows the step. In our own tests, three new searches in place of the one, with an earlier and less thorough way of following them up, moved 102 barriers by 4 kJ/mol (6%) on average, 13 of them by over 10, and by at most 26. Converging and vibrating the structures again in a triple-zeta basis on every atom moved 21 smaller cases' barriers by 1.2 kJ/mol (1.4%) on average, and by at most 4. The forces leave out the grid's response. Adding it, on a finer grid, moved 34 structures' free energies by 0.3 kJ/mol on average (0.4% of a typical barrier), and by at most 3.", "separate_reactants": {"about": "The zero of every level is the cluster alone at 1 mol/L, and the etchant together with its waters at 1 mol/L, each in the continuum. That leaves out the coming together of C₄H₁₂N⁺ and OH⁻ from a dilute bath, whose free energy is +6 kJ/mol by ωB97M-V at 1 mol/L, from three waters round each.", "cluster": {"centre": "B6", "centre's_charge": 1.18, "centre's_neighbours": [{"atoms": "B6–O5", "group": "O(Si), which leaves", "length_ang": 1.337, "bond_order": 1.03, "charge": -0.87, "hydrogen_bonds_accepted": 0}, {"atoms": "B6–F7", "group": "F", "length_ang": 1.334, "bond_order": 0.87, "charge": -0.44, "hydrogen_bonds_accepted": 0, "angle_from_the_leaving_atom": 121}, {"atoms": "B6–F8", "group": "F", "length_ang": 1.338, "bond_order": 0.86, "charge": -0.44, "hydrogen_bonds_accepted": 0, "angle_from_the_leaving_atom": 123}], "highest_filled_eV": -11.896, "lowest_empty_eV": 0.485}, "etchant_with_its_waters": {"molecules": "C₄H₁₂N⁺ + OH⁻ + 3 H₂O", "highest_filled_eV": -9.823}}, "mechanism": "associative: the centre takes a new group, and the bond breaks afterwards", "lowest_path_found": [{"point": "the reactants' complex", "molecules": "BSiH₂O₄F₂⁻ + C₄H₁₂N⁺ + 4 H₂O", "free_energy_at_25_C_kJ_per_mol": {"ωB97M-V": -28.6, "PBE0-D3(BJ)": -30.4, "r²SCAN-D4": -33.2, "LC-ωPBE-D3(BJ)": -23.8, "ωB97M-V in C-PCM": -40.5}, "energy_without_thermal_terms_by_ωB97M-V_kJ_per_mol": -103.9, "centre": "B6", "centre's_charge": 1.15, "centre's_neighbours": [{"atoms": "B6–O5", "group": "O(Si), which leaves", "length_ang": 1.326, "bond_order": 1.09, "charge": -0.87, "hydrogen_bonds_accepted": 0}, {"atoms": "B6–F7", "group": "F", "length_ang": 1.345, "bond_order": 0.85, "charge": -0.45, "hydrogen_bonds_accepted": 0, "angle_from_the_leaving_atom": 124}, {"atoms": "B6–F8", "group": "F", "length_ang": 1.343, "bond_order": 0.85, "charge": -0.45, "hydrogen_bonds_accepted": 0, "angle_from_the_leaving_atom": 121}], "imaginary_modes_counted_as_real_per_cm": ["46i"]}, {"point": "held point 1", "what": "No lower saddle was found for this part, in which B6–O9 forms, H19 moves from O16 to O3 and H37 moves from O9 to O16. In its place this is the structure relaxed with B6–O9 held apart, from which DFT falls to the bonded side when it's let go.", "force_left_on_that_bond_eV_per_ang": 0.04, "free_energy_at_25_C_kJ_per_mol": {"ωB97M-V": -29.3, "PBE0-D3(BJ)": -27.8, "r²SCAN-D4": -31.1, "LC-ωPBE-D3(BJ)": -24.1, "ωB97M-V in C-PCM": -36.4}, "energy_without_thermal_terms_by_ωB97M-V_kJ_per_mol": -97.8, "note": "By ωB97M-V, with the thermal terms, it lies under a neighbouring minimum, and so is no barrier from that side.", "centre": "B6", "centre's_charge": 1.11, "centre's_neighbours": [{"atoms": "B6–O5", "group": "O(Si), which leaves", "length_ang": 1.327, "bond_order": 1.08, "charge": -0.86, "hydrogen_bonds_accepted": 0}, {"atoms": "B6–F7", "group": "F", "length_ang": 1.345, "bond_order": 0.85, "charge": -0.44, "hydrogen_bonds_accepted": 0, "angle_from_the_leaving_atom": 124}, {"atoms": "B6–F8", "group": "F", "length_ang": 1.342, "bond_order": 0.85, "charge": -0.44, "hydrogen_bonds_accepted": 0, "angle_from_the_leaving_atom": 121}, {"atoms": "B6–O9", "group": "OH₂", "length_ang": 3.099, "bond_order": 0.04, "charge": -0.84, "hydrogen_bonds_accepted": 0, "angle_from_the_leaving_atom": 103}]}, {"point": "intermediate 1", "what": "an adduct", "molecules": "BSiH₄O₅F₂⁻ + C₄H₁₂N⁺ + 3 H₂O", "free_energy_at_25_C_kJ_per_mol": {"ωB97M-V": -120.0, "PBE0-D3(BJ)": -113.6, "r²SCAN-D4": -115.5, "LC-ωPBE-D3(BJ)": -115.8, "ωB97M-V in C-PCM": -131.3}, "energy_without_thermal_terms_by_ωB97M-V_kJ_per_mol": -205.5, "centre": "B6", "centre's_charge": 0.98, "centre's_neighbours": [{"atoms": "B6–O5", "group": "O(Si), which leaves", "length_ang": 1.435, "bond_order": 0.81, "charge": -0.92, "hydrogen_bonds_accepted": 0}, {"atoms": "B6–F7", "group": "F", "length_ang": 1.462, "bond_order": 0.66, "charge": -0.51, "hydrogen_bonds_accepted": 1, "angle_from_the_leaving_atom": 111}, {"atoms": "B6–F8", "group": "F", "length_ang": 1.432, "bond_order": 0.7, "charge": -0.53, "hydrogen_bonds_accepted": 0, "angle_from_the_leaving_atom": 109}, {"atoms": "B6–O9", "group": "OH", "length_ang": 1.452, "bond_order": 0.8, "charge": -0.77, "hydrogen_bonds_accepted": 1, "angle_from_the_leaving_atom": 111}]}, {"point": "saddle 1", "what": "Between the two ends of its descents, H21 moves from O15 to O5, H35 moves from O17 to O15 and H39 moves from O9 to O17.", "unstable_mode_per_cm": "658i", "that_mode_mostly_changes": ["O15–H21", "O5–H21"], "free_energy_at_25_C_kJ_per_mol": {"ωB97M-V": -18.1, "PBE0-D3(BJ)": -24.9, "r²SCAN-D4": -35.5, "LC-ωPBE-D3(BJ)": -23.5, "ωB97M-V in C-PCM": -7.2}, "energy_without_thermal_terms_by_ωB97M-V_kJ_per_mol": -90.8, "centre": "B6", "centre's_charge": 0.95, "centre's_neighbours": [{"atoms": "B6–O5", "group": "OH(Si), which leaves", "length_ang": 1.589, "bond_order": 0.55, "charge": -0.85, "hydrogen_bonds_accepted": 0}, {"atoms": "B6–F7", "group": "F", "length_ang": 1.451, "bond_order": 0.67, "charge": -0.52, "hydrogen_bonds_accepted": 0, "angle_from_the_leaving_atom": 102}, {"atoms": "B6–F8", "group": "F", "length_ang": 1.435, "bond_order": 0.7, "charge": -0.53, "hydrogen_bonds_accepted": 0, "angle_from_the_leaving_atom": 104}, {"atoms": "B6–O9", "group": "O", "length_ang": 1.371, "bond_order": 1.05, "charge": -0.93, "hydrogen_bonds_accepted": 2, "angle_from_the_leaving_atom": 113}], "other_changing_bonds": [{"atoms": "O5–H21", "length_ang": 1.208, "bond_order": 0.4}, {"atoms": "O9–H39", "length_ang": 1.46, "bond_order": 0.23}, {"atoms": "O15–H21", "length_ang": 1.208, "bond_order": 0.42}, {"atoms": "O15–H35", "length_ang": 1.035, "bond_order": 0.64}, {"atoms": "O17–H35", "length_ang": 1.525, "bond_order": 0.2}, {"atoms": "O17–H39", "length_ang": 1.058, "bond_order": 0.61}]}, {"point": "intermediate 2", "what": "an adduct", "molecules": "BSiH₄O₅F₂⁻ + C₄H₁₂N⁺ + 3 H₂O", "free_energy_at_25_C_kJ_per_mol": {"ωB97M-V": -23.2, "PBE0-D3(BJ)": -23.8, "r²SCAN-D4": -33.1, "LC-ωPBE-D3(BJ)": -23.1, "ωB97M-V in C-PCM": -26.0}, "energy_without_thermal_terms_by_ωB97M-V_kJ_per_mol": -96.1, "centre": "B6", "centre's_charge": 0.96, "centre's_neighbours": [{"atoms": "B6–O5", "group": "OH(Si), which leaves", "length_ang": 1.677, "bond_order": 0.46, "charge": -0.8, "hydrogen_bonds_accepted": 0}, {"atoms": "B6–F7", "group": "F", "length_ang": 1.421, "bond_order": 0.72, "charge": -0.52, "hydrogen_bonds_accepted": 0, "angle_from_the_leaving_atom": 101}, {"atoms": "B6–F8", "group": "F", "length_ang": 1.436, "bond_order": 0.69, "charge": -0.52, "hydrogen_bonds_accepted": 0, "angle_from_the_leaving_atom": 99}, {"atoms": "B6–O9", "group": "O", "length_ang": 1.353, "bond_order": 1.11, "charge": -0.93, "hydrogen_bonds_accepted": 2, "angle_from_the_leaving_atom": 111}]}, {"point": "saddle 2", "what": "Between the two ends of its descents, B6–O5 breaks.", "unstable_mode_per_cm": "169i", "that_mode_mostly_changes": ["O5–B6"], "free_energy_at_25_C_kJ_per_mol": {"ωB97M-V": -22.8, "PBE0-D3(BJ)": -21.0, "r²SCAN-D4": -29.9, "LC-ωPBE-D3(BJ)": -18.9, "ωB97M-V in C-PCM": -30.1}, "energy_without_thermal_terms_by_ωB97M-V_kJ_per_mol": -96.7, "centre": "B6", "centre's_charge": 0.97, "centre's_neighbours": [{"atoms": "B6–O5", "group": "OH(Si), which leaves", "length_ang": 1.86, "bond_order": 0.33, "charge": -0.83, "hydrogen_bonds_accepted": 0}, {"atoms": "B6–F7", "group": "F", "length_ang": 1.402, "bond_order": 0.74, "charge": -0.5, "hydrogen_bonds_accepted": 0, "angle_from_the_leaving_atom": 98}, {"atoms": "B6–F8", "group": "F", "length_ang": 1.415, "bond_order": 0.72, "charge": -0.5, "hydrogen_bonds_accepted": 0, "angle_from_the_leaving_atom": 96}, {"atoms": "B6–O9", "group": "O", "length_ang": 1.333, "bond_order": 1.18, "charge": -0.92, "hydrogen_bonds_accepted": 2, "angle_from_the_leaving_atom": 108}]}, {"point": "the products' complex", "molecules": "SiH₄O₄ + BH₂O₂F₂⁻ + C₄H₁₂N⁺ + 2 H₂O", "free_energy_at_25_C_kJ_per_mol": {"ωB97M-V": -116.5, "PBE0-D3(BJ)": -112.1, "r²SCAN-D4": -113.6, "LC-ωPBE-D3(BJ)": -115.4, "ωB97M-V in C-PCM": -122.6}, "energy_without_thermal_terms_by_ωB97M-V_kJ_per_mol": -196.3, "centre": "B6", "centre's_charge": 1.01, "centre's_neighbours": [{"atoms": "B6–O5", "group": "OH(Si), which leaves", "length_ang": 3.622, "bond_order": 0, "charge": -0.94, "hydrogen_bonds_accepted": 0}, {"atoms": "B6–F7", "group": "F", "length_ang": 1.461, "bond_order": 0.65, "charge": -0.52, "hydrogen_bonds_accepted": 1}, {"atoms": "B6–F8", "group": "F", "length_ang": 1.43, "bond_order": 0.71, "charge": -0.53, "hydrogen_bonds_accepted": 0}, {"atoms": "B6–O16", "group": "OH", "length_ang": 1.448, "bond_order": 0.8, "charge": -0.77, "hydrogen_bonds_accepted": 1}, {"atoms": "B6–O17", "group": "OH", "length_ang": 1.445, "bond_order": 0.8, "charge": -0.76, "hydrogen_bonds_accepted": 1}], "imaginary_modes_counted_as_real_per_cm": ["17i"]}], "barrier": {"at_25_C_kJ_per_mol": {"ωB97M-V": 101.9, "PBE0-D3(BJ)": 92.6, "r²SCAN-D4": 85.6, "LC-ωPBE-D3(BJ)": 96.9, "ωB97M-V in C-PCM": 124.1}, "range_over_the_methods_kJ_per_mol": 38.5, "that_range_as_percent_of_ωB97M-V's_barrier": 38, "by_ωB97M-V_it_runs": "from intermediate 1 to saddle 1", "its_parts_by_ωB97M-V_kJ_per_mol": {"energy_in_a_vacuum": 219.8, "the_continuum": -105.1, "zero_point_energy": -17.8, "thermal_enthalpy": -4.9, "minus_T_times_entropy": 9.9}, "the_same_rise_by_the_structures'_B3LYP-D4_kJ_per_mol": 95.7}, "rates": [{"celsius": 25, "barrier_by_ωB97M-V_kJ_per_mol": 101.9, "log10_of_the_rate_per_second_with_1_mol_per_L_of_etchant_with_its_parts_together": {"ωB97M-V": -5.1, "PBE0-D3(BJ)": -3.4, "r²SCAN-D4": -2.2, "LC-ωPBE-D3(BJ)": -4.2, "ωB97M-V in C-PCM": -8.9}}, {"celsius": 80, "barrier_by_ωB97M-V_kJ_per_mol": 103.4, "log10_of_the_rate_per_second_with_1_mol_per_L_of_etchant_with_its_parts_together": {"ωB97M-V": -2.4, "PBE0-D3(BJ)": -0.9, "r²SCAN-D4": 0.1, "LC-ωPBE-D3(BJ)": -1.5, "ωB97M-V in C-PCM": -5.7}}], "another_path": {"mechanism": "associative: the centre takes a new group, and the bond breaks afterwards", "points": ["the reactants' complex", "held point 1", "intermediate 1", {"point": "saddle 3", "what": "Between the two ends of its descents, H35 moves from O3 to O15, H37 moves from O17 to O5 and H38 moves from O15 to O17.", "unstable_mode_per_cm": "623i", "that_mode_mostly_changes": ["O17–H37", "O5–H37"], "free_energy_at_25_C_kJ_per_mol": {"ωB97M-V": -52.0, "PBE0-D3(BJ)": -54.8, "r²SCAN-D4": -60.6, "LC-ωPBE-D3(BJ)": -56.5, "ωB97M-V in C-PCM": -46.3}, "energy_without_thermal_terms_by_ωB97M-V_kJ_per_mol": -127.8, "note": "By ωB97M-V, with the thermal terms, it lies under a neighbouring minimum, and so is no barrier from that side.", "centre": "B6", "centre's_charge": 1.01, "centre's_neighbours": [{"atoms": "B6–O5", "group": "OH(Si), which leaves", "length_ang": 1.511, "bond_order": 0.66, "charge": -0.83, "hydrogen_bonds_accepted": 0}, {"atoms": "B6–F7", "group": "F", "length_ang": 1.413, "bond_order": 0.73, "charge": -0.51, "hydrogen_bonds_accepted": 0, "angle_from_the_leaving_atom": 106}, {"atoms": "B6–F8", "group": "F", "length_ang": 1.417, "bond_order": 0.72, "charge": -0.51, "hydrogen_bonds_accepted": 0, "angle_from_the_leaving_atom": 108}, {"atoms": "B6–O16", "group": "OH", "length_ang": 1.44, "bond_order": 0.82, "charge": -0.79, "hydrogen_bonds_accepted": 1, "angle_from_the_leaving_atom": 112}], "other_changing_bonds": [{"atoms": "O5–H37", "length_ang": 1.202, "bond_order": 0.41}, {"atoms": "O15–H38", "length_ang": 1.568, "bond_order": 0.18}, {"atoms": "O17–H37", "length_ang": 1.216, "bond_order": 0.41}, {"atoms": "O17–H38", "length_ang": 1.022, "bond_order": 0.66}]}, {"point": "intermediate 3", "what": "an adduct", "molecules": "BSiH₄O₅F₂⁻ + C₄H₁₂N⁺ + 3 H₂O", "free_energy_at_25_C_kJ_per_mol": {"ωB97M-V": -50.8, "PBE0-D3(BJ)": -50.7, "r²SCAN-D4": -54.1, "LC-ωPBE-D3(BJ)": -52.8, "ωB97M-V in C-PCM": -52.6}, "energy_without_thermal_terms_by_ωB97M-V_kJ_per_mol": -130.5, "centre": "B6", "centre's_charge": 1.02, "centre's_neighbours": [{"atoms": "B6–O5", "group": "OH(Si), which leaves", "length_ang": 1.523, "bond_order": 0.63, "charge": -0.77, "hydrogen_bonds_accepted": 0}, {"atoms": "B6–F7", "group": "F", "length_ang": 1.415, "bond_order": 0.73, "charge": -0.51, "hydrogen_bonds_accepted": 0, "angle_from_the_leaving_atom": 108}, {"atoms": "B6–F8", "group": "F", "length_ang": 1.41, "bond_order": 0.73, "charge": -0.51, "hydrogen_bonds_accepted": 0, "angle_from_the_leaving_atom": 106}, {"atoms": "B6–O9", "group": "OH", "length_ang": 1.434, "bond_order": 0.83, "charge": -0.79, "hydrogen_bonds_accepted": 1, "angle_from_the_leaving_atom": 107}]}, {"point": "saddle 4", "what": "Between the two ends of its descents, B6–O5 breaks and H19 moves from O9 to O3.", "unstable_mode_per_cm": "87i", "that_mode_mostly_changes": ["O5–B6"], "free_energy_at_25_C_kJ_per_mol": {"ωB97M-V": -13.4, "PBE0-D3(BJ)": -10.3, "r²SCAN-D4": -18.5, "LC-ωPBE-D3(BJ)": -5.8, "ωB97M-V in C-PCM": -28.3}, "energy_without_thermal_terms_by_ωB97M-V_kJ_per_mol": -90.2, "centre": "B6", "centre's_charge": 1.08, "centre's_neighbours": [{"atoms": "B6–O5", "group": "OH(Si), which leaves", "length_ang": 2.331, "bond_order": 0.14, "charge": -0.89, "hydrogen_bonds_accepted": 0}, {"atoms": "B6–F7", "group": "F", "length_ang": 1.354, "bond_order": 0.83, "charge": -0.45, "hydrogen_bonds_accepted": 0, "angle_from_the_leaving_atom": 91}, {"atoms": "B6–F8", "group": "F", "length_ang": 1.35, "bond_order": 0.83, "charge": -0.45, "hydrogen_bonds_accepted": 0, "angle_from_the_leaving_atom": 97}, {"atoms": "B6–O9", "group": "OH", "length_ang": 1.345, "bond_order": 1.05, "charge": -0.78, "hydrogen_bonds_accepted": 1, "angle_from_the_leaving_atom": 95}], "other_changing_bonds": [{"atoms": "O3–H19", "length_ang": 1.517, "bond_order": 0.2}, {"atoms": "O9–H19", "length_ang": 1.041, "bond_order": 0.62}]}, "the products' complex"], "barrier_at_25_C_kJ_per_mol": {"ωB97M-V": 106.6, "PBE0-D3(BJ)": 103.3, "r²SCAN-D4": 97.0, "LC-ωPBE-D3(BJ)": 110.0, "ωB97M-V in C-PCM": 103.0}}, "net_reaction": {"about": "That bond's reaction with the neutral reagent, between separate molecules in the continuum with no explicit water, each at 1 mol/L but for water, which is pure. Against eight measured equilibria, ωB97M-V's net reactions are 28 kJ/mol (109%) too favourable for the four in which HF replaces a borate's OH, and 6 (47%) off on average for the rest.", "smiles": "O + O[Si](O)(O)OB(F)F >> OB(F)F + O[Si](O)(O)O", "free_energy_at_25_C_kJ_per_mol": {"ωB97M-V": -15.4, "PBE0-D3(BJ)": -16.2, "r²SCAN-D4": -16.0, "LC-ωPBE-D3(BJ)": -15.6, "CCSD(T)": -14.7, "ωB97M-V in C-PCM": -13.6}, "energy_without_thermal_terms_by_ωB97M-V_kJ_per_mol": -1.5}, "starts_in_the_search": 8228, "series": ["B–OSi(OH)₃, with OH or F on the centre, in which what changes is the number of F groups on the centre", "BF₂–OSi(OH)₃ with each etchant"], "structures_ang": {"the separate cluster": ["O -1.781 0.660 1.053", "Si -0.411 -0.077 0.591", "O 0.725 0.113 1.736", "O -0.546 -1.670 0.285", "O -0.028 0.740 -0.793", "B 0.957 0.749 -1.697", "F 0.916 1.581 -2.739", "F 2.023 -0.056 -1.617", "H -2.229 0.372 1.863", "H 1.533 -0.423 1.716", "H -1.158 -1.988 -0.396"], "the reactants' complex": ["O 1.696 -0.348 -1.688", "Si 0.949 1.115 -1.630", "O -0.394 0.956 -2.555", "O 0.738 1.722 -0.186", "O 1.917 2.153 -2.568", "B 3.161 2.594 -2.442", "F 3.996 2.198 -1.464", "F 3.674 3.484 -3.307", "O -1.444 2.899 0.598", "C 0.138 -2.241 1.040", "N -1.310 -1.882 0.889", "C -1.525 -0.477 1.368", "C -2.146 -2.823 1.701", "C -1.701 -1.983 -0.554", "O -2.763 1.653 -1.417", "O 2.077 0.850 1.872", "O 3.481 -0.860 0.304", "H 2.387 -0.539 -1.004", "H -1.268 1.208 -2.161", "H 4.363 -0.502 0.126", "H -1.332 3.854 0.480", "H 0.731 -1.559 0.423", "H 0.414 -2.139 2.096", "H 0.277 -3.276 0.706", "H -0.882 0.192 0.787", "H -1.260 -0.430 2.431", "H -2.580 -0.218 1.224", "H -1.984 -3.842 1.330", "H -3.199 -2.538 1.589", "H -1.839 -2.744 2.750", "H -2.764 -1.731 -0.645", "H -1.093 -1.279 -1.131", "H -1.520 -3.010 -0.892", "H -2.393 2.186 -0.664", "H -3.249 2.289 -1.964", "H 2.590 1.598 2.212", "H 1.554 1.220 1.088", "H -0.570 2.485 0.298", "H 3.073 -0.236 0.961"], "held point 1": ["O 2.708 -0.899 3.135", "Si 1.621 -0.261 2.061", "O 0.258 0.238 2.678", "O 2.511 0.841 1.246", "O 1.349 -1.490 0.927", "B 0.989 -2.767 0.946", "F 0.651 -3.428 2.068", "F 0.997 -3.505 -0.174", "O -2.048 -2.640 0.348", "C 1.184 0.522 -2.093", "N -0.300 0.331 -2.201", "C -0.848 1.251 -3.249", "C -0.589 -1.090 -2.580", "C -0.945 0.638 -0.882", "O 1.360 3.220 0.629", "O -2.015 -1.031 2.551", "O -0.776 2.584 2.165", "H 2.369 -1.541 3.775", "H -1.117 -0.571 2.613", "H 2.089 1.699 0.983", "H -0.814 3.072 3.000", "H 1.564 -0.146 -1.314", "H 1.635 0.281 -3.063", "H 1.381 1.567 -1.828", "H -1.930 1.091 -3.322", "H -0.361 1.020 -4.204", "H -0.633 2.284 -2.951", "H -0.129 -1.290 -3.555", "H -1.676 -1.221 -2.635", "H -0.165 -1.747 -1.814", "H -0.552 -0.055 -0.132", "H -2.028 0.509 -0.987", "H -0.705 1.671 -0.609", "H 1.070 3.266 -0.294", "H 0.527 3.097 1.156", "H -2.111 -3.549 0.675", "H -2.039 -2.081 1.167", "H -2.092 -1.549 3.365", "H -0.388 1.681 2.398"], "intermediate 1": ["O -0.752 -2.900 1.933", "Si -1.566 -1.491 1.679", "O -1.055 -0.324 2.709", "O -3.137 -1.728 2.059", "O -1.370 -0.988 0.152", "B -1.171 -1.571 -1.144", "F -1.913 -2.825 -1.268", "F -1.717 -0.705 -2.145", "O 0.239 -1.815 -1.388", "C 0.147 2.211 0.421", "N 1.026 2.333 -0.788", "C 1.665 3.688 -0.809", "C 2.089 1.277 -0.741", "C 0.198 2.150 -2.025", "O 1.701 -2.364 0.783", "O 1.679 -0.286 2.600", "O -4.405 -2.844 -0.086", "H 0.176 -2.898 1.603", "H -0.071 -0.212 2.739", "H -3.688 -2.151 1.355", "H -4.704 -3.757 0.047", "H 0.765 2.351 1.315", "H -0.627 2.986 0.367", "H -0.306 1.214 0.423", "H 2.265 3.804 0.102", "H 2.303 3.759 -1.698", "H 0.874 4.446 -0.844", "H 2.710 1.371 -1.640", "H 1.603 0.296 -0.711", "H 2.696 1.434 0.158", "H -0.571 2.932 -2.045", "H 0.855 2.239 -2.898", "H -0.268 1.159 -1.992", "H 1.267 -2.195 -0.098", "H 2.425 -2.986 0.621", "H 1.822 -0.977 1.912", "H 2.017 0.534 2.210", "H 0.395 -2.248 -2.239", "H -3.594 -2.919 -0.630"], "saddle 1": ["O 1.297 -1.047 -3.071", "Si 0.258 -2.063 -2.317", "O -0.041 -3.186 -3.470", "O 0.926 -2.695 -0.981", "O -1.118 -1.233 -1.938", "B -2.388 -1.869 -1.226", "F -2.191 -3.289 -1.456", "F -3.481 -1.464 -2.063", "O -2.491 -1.507 0.092", "C 2.748 1.782 1.894", "N 1.359 1.490 1.412", "C 0.517 1.026 2.562", "C 1.407 0.417 0.367", "C 0.762 2.735 0.827", "O -1.326 1.169 -1.849", "O -0.436 -2.463 1.259", "O -2.620 0.993 0.332", "H 1.844 -0.460 -2.528", "H -0.778 -3.788 -3.281", "H 0.443 -2.612 -0.100", "H -1.162 -0.026 -1.934", "H 2.695 2.569 2.656", "H 3.168 0.864 2.321", "H 3.350 2.116 1.041", "H 0.498 1.815 3.322", "H -0.495 0.826 2.192", "H 0.962 0.110 2.970", "H 2.002 0.778 -0.480", "H 1.866 -0.476 0.805", "H 0.383 0.199 0.050", "H 1.386 3.058 -0.014", "H -0.253 2.506 0.485", "H 0.738 3.507 1.605", "H -0.467 1.597 -1.703", "H -1.854 1.243 -0.962", "H -1.291 -2.047 0.840", "H -0.059 -1.774 1.825", "H -3.548 1.260 0.250", "H -2.611 -0.062 0.265"], "intermediate 2": ["O 4.047 -0.098 -2.371", "Si 2.747 0.213 -1.436", "O 3.409 0.820 -0.074", "O 1.695 1.237 -2.110", "O 1.973 -1.215 -1.055", "B 1.137 -2.184 -2.139", "F 1.683 -3.465 -1.853", "F 1.723 -1.719 -3.364", "O -0.199 -2.027 -1.998", "C -0.253 1.293 0.711", "N -1.513 1.364 1.518", "C -1.717 2.766 2.007", "C -2.676 0.960 0.660", "C -1.411 0.435 2.691", "O 1.321 -1.844 1.302", "O -0.736 0.394 -2.598", "O -1.053 -2.580 0.363", "H 3.886 -0.590 -3.191", "H 2.843 1.302 0.547", "H -0.931 0.418 -3.546", "H 1.759 -1.455 -0.065", "H -0.134 0.270 0.343", "H -0.337 1.991 -0.129", "H 0.591 1.569 1.355", "H -1.793 3.430 1.138", "H -0.858 3.045 2.628", "H -2.641 2.798 2.595", "H -2.734 1.648 -0.191", "H -3.589 1.018 1.264", "H -2.510 -0.066 0.311", "H -0.556 0.744 3.304", "H -1.265 -0.584 2.316", "H -2.341 0.502 3.268", "H 1.834 -2.604 1.617", "H 0.409 -2.199 1.085", "H 0.751 0.944 -2.321", "H -0.574 -0.605 -2.375", "H -1.246 -3.528 0.396", "H -0.740 -2.395 -0.601"], "saddle 2": ["O 3.939 -0.076 -2.498", "Si 2.730 0.276 -1.448", "O 3.405 1.008 -0.153", "O 1.651 1.317 -2.052", "O 2.003 -1.142 -1.009", "B 1.068 -2.267 -2.157", "F 1.591 -3.484 -1.701", "F 1.741 -1.877 -3.339", "O -0.232 -2.004 -2.018", "C -0.315 1.304 0.675", "N -1.542 1.360 1.535", "C -1.722 2.752 2.062", "C -2.739 0.976 0.717", "C -1.396 0.408 2.684", "O 1.244 -1.747 1.377", "O -0.744 0.426 -2.672", "O -1.108 -2.548 0.360", "H 3.713 -0.683 -3.221", "H 4.201 0.619 0.241", "H -0.896 0.448 -3.628", "H 1.747 -1.336 -0.041", "H -0.216 0.290 0.278", "H -0.432 2.022 -0.144", "H 0.555 1.561 1.289", "H -1.834 3.434 1.212", "H -0.836 3.017 2.650", "H -2.619 2.773 2.691", "H -2.829 1.679 -0.119", "H -3.628 1.025 1.357", "H -2.591 -0.044 0.343", "H -0.514 0.700 3.266", "H -1.271 -0.604 2.284", "H -2.300 0.468 3.301", "H 1.755 -2.505 1.700", "H 0.351 -2.114 1.124", "H 0.730 1.003 -2.311", "H -0.586 -0.563 -2.443", "H -1.278 -3.500 0.405", "H -0.796 -2.372 -0.595"], "the products' complex": ["O -0.602 1.088 -2.029", "Si 0.700 1.981 -1.597", "O 1.510 2.350 -2.973", "O 0.208 3.339 -0.817", "O 1.783 1.170 -0.689", "B 0.153 1.894 2.463", "F -1.171 1.321 2.233", "F 0.263 1.997 3.885", "O -2.575 3.855 -0.977", "C 1.729 -2.384 0.696", "N 0.488 -2.629 -0.108", "C -0.602 -1.715 0.366", "C 0.771 -2.361 -1.556", "C 0.055 -4.054 0.061", "O -2.551 1.139 -0.126", "O 0.267 3.192 1.832", "O 1.175 1.038 1.905", "H -1.345 1.041 -1.376", "H 0.999 2.574 -3.764", "H 0.238 3.323 0.184", "H -2.802 2.949 -0.689", "H 2.511 -3.068 0.346", "H 2.038 -1.343 0.548", "H 1.502 -2.569 1.752", "H -1.500 -1.904 -0.233", "H -0.269 -0.682 0.237", "H -0.795 -1.924 1.424", "H 1.085 -1.317 -1.659", "H -0.146 -2.541 -2.129", "H 1.568 -3.037 -1.885", "H -0.147 -4.232 1.124", "H 0.862 -4.707 -0.290", "H -0.853 -4.214 -0.532", "H -1.596 3.822 -1.002", "H -3.184 0.407 -0.071", "H -0.340 3.836 2.224", "H 1.582 1.086 0.284", "H 1.079 0.122 2.200", "H -2.086 1.156 0.737"], "saddle 3": ["O -0.158 1.016 4.071", "Si 0.278 0.627 2.522", "O 0.531 1.938 1.691", "O 1.540 -0.436 2.572", "O -0.988 -0.291 1.861", "B -1.243 -1.750 2.160", "F -2.387 -2.108 1.413", "F -1.516 -1.875 3.545", "O 2.749 2.249 0.268", "C -0.762 -1.426 -1.768", "N 0.473 -0.635 -2.079", "C 1.606 -1.119 -1.226", "C 0.221 0.815 -1.795", "C 0.825 -0.809 -3.525", "O -1.359 3.089 0.350", "O -0.095 -2.567 1.860", "O -2.618 0.847 0.487", "H -0.368 0.276 4.662", "H 1.921 2.120 0.818", "H 1.269 -1.354 2.352", "H 3.376 2.678 0.867", "H -1.576 -1.064 -2.407", "H -1.012 -1.279 -0.714", "H -0.558 -2.484 -1.969", "H 1.334 -0.982 -0.174", "H 2.499 -0.531 -1.466", "H 1.774 -2.181 -1.441", "H 1.119 1.383 -2.062", "H 0.006 0.929 -0.728", "H -0.635 1.144 -2.396", "H 1.733 -0.231 -3.734", "H 0.998 -1.875 -3.715", "H -0.010 -0.442 -4.133", "H -1.753 3.791 0.889", "H -0.591 2.711 0.901", "H 0.057 -2.634 0.907", "H -1.809 0.248 1.169", "H -2.221 1.780 0.359", "H -2.651 0.434 -0.392"], "intermediate 3": ["O 2.193 0.287 -1.876", "Si 1.688 1.600 -1.025", "O 2.323 2.972 -1.686", "O 1.927 1.559 0.521", "O 0.000 1.638 -1.377", "B -0.641 1.445 -2.746", "F -0.298 2.551 -3.558", "F -2.034 1.451 -2.531", "O -0.143 0.209 -3.278", "C 0.426 -2.405 0.134", "N -0.804 -1.893 0.822", "C -1.475 -3.017 1.551", "C -1.744 -1.326 -0.198", "C -0.421 -0.820 1.796", "O 3.207 -0.429 1.736", "O -1.557 2.302 0.453", "O 0.323 2.569 2.308", "H 1.529 -0.004 -2.541", "H 2.254 3.086 -2.646", "H -0.681 1.915 -0.605", "H -0.223 0.169 -4.242", "H 0.895 -1.574 -0.404", "H 1.109 -2.803 0.893", "H 0.129 -3.195 -0.567", "H -0.772 -3.424 2.287", "H -2.367 -2.623 2.052", "H -1.755 -3.786 0.822", "H -1.234 -0.512 -0.721", "H -2.017 -2.121 -0.901", "H -2.633 -0.948 0.320", "H -1.333 -0.434 2.266", "H 0.244 -1.257 2.550", "H 0.097 -0.023 1.252", "H 2.569 -1.153 1.817", "H 2.707 0.296 1.263", "H -0.953 2.446 1.239", "H -2.119 1.546 0.687", "H 0.582 3.486 2.487", "H 1.000 2.218 1.645"], "saddle 4": ["O -1.265 -2.648 -0.893", "Si -1.514 -1.579 0.350", "O -1.782 -2.392 1.691", "O -2.704 -0.506 -0.068", "O -0.197 -0.581 0.484", "B 0.045 -0.020 2.733", "F -1.009 0.827 2.665", "F 1.255 0.570 2.635", "O -0.070 -1.279 3.191", "C 1.551 2.205 -0.917", "N 0.219 2.546 -1.518", "C -0.220 1.434 -2.424", "C 0.338 3.815 -2.307", "C -0.790 2.729 -0.424", "O 2.190 -1.740 0.065", "O -0.525 -4.734 1.831", "O 1.772 -3.240 2.304", "H -1.171 -2.277 -1.783", "H -0.853 -1.778 2.722", "H -3.616 -0.825 -0.010", "H 1.053 -3.882 2.094", "H 1.446 1.275 -0.348", "H 2.276 2.078 -1.730", "H 1.854 3.026 -0.258", "H 0.529 1.315 -3.215", "H -1.193 1.701 -2.855", "H -0.303 0.518 -1.831", "H -0.642 4.051 -2.737", "H 0.662 4.615 -1.631", "H 1.078 3.663 -3.102", "H -0.455 3.550 0.222", "H -1.756 2.972 -0.881", "H -0.857 1.796 0.144", "H 2.211 -2.295 -0.729", "H 0.684 -0.987 0.262", "H -1.052 -3.884 1.746", "H -0.588 -5.157 0.962", "H 2.117 -2.374 0.826", "H 1.282 -2.508 2.734"]}, "run_times": ["search by a learned potential (OrbMol-v2) plus a model of solvation (39 atoms): 1,015 s on 32 vCPUs (Intel Xeon).", "convergence of saddles, with the descents to their ends, by B3LYP-D4 in C-PCM water, in PySCF, 6 runs (39 atoms): 652 to 3,954 s each on 16 vCPUs (AMD EPYC, Intel Xeon).", "relaxation of the lowest candidates by B3LYP-D4 in C-PCM water, in PySCF, 7 runs (39 atoms): 91 to 1,903 s each on 16 vCPUs (AMD EPYC, Intel Xeon).", "vibrations by B3LYP-D4 in C-PCM water, in PySCF, 11 runs (39 atoms): 1,337 to 3,319 s each on 32 vCPUs (AMD EPYC, Intel Xeon).", "def2-TZVPD single points in PySCF, in four functionals in SMD water, and in ωB97M-V also in C-PCM and a vacuum, 12 runs (39 atoms): 1,335 to 2,226 s each on 8 vCPUs (AMD EPYC, Intel Xeon).", "search by a learned potential (OrbMol-v2) plus a model of solvation, 2 runs (11 to 28 atoms): 91 to 2,044 s each on 16 vCPUs (AMD EPYC).", "relaxation of the lowest candidates by B3LYP-D4 in C-PCM water, in PySCF, 4 runs (3 to 11 atoms): 17 to 232 s each on 4 vCPUs (AMD EPYC).", "vibrations by B3LYP-D4 in C-PCM water, in PySCF, 4 runs (3 to 11 atoms): 7 to 215 s each on 4 vCPUs (AMD EPYC).", "relaxation of the lowest candidates by B3LYP-D4 in C-PCM water, in PySCF (28 atoms): 419 s on 8 vCPUs (AMD EPYC).", "vibrations by B3LYP-D4 in C-PCM water, in PySCF (28 atoms): 659 s on 16 vCPUs (AMD EPYC).", "search by a learned potential (OrbMol-v2) plus a model of solvation, 3 runs (3 to 9 atoms): 10 to 208 s each on 4 vCPUs (AMD EPYC).", "def2-TZVPD single points in PySCF, in four functionals in SMD water, and in ωB97M-V also in C-PCM and a vacuum, 5 runs (3 to 28 atoms): 18 to 758 s each on 4 vCPUs (AMD EPYC, Intel Xeon)."]}